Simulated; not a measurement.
{"material": "amorphous Sn₅₈Zn₃₀In₁₂ oxide", "family": "amorphous oxide semiconductors", "design": {"base": "Sn", "second": "In", "second_percent": 12, "third": "Zn", "third_percent": 30, "fourth": null, "fourth_percent": 0}, "nominal_atomic_percent": {"In": 4.55, "O": 62.12, "Sn": 21.97, "Zn": 11.36}, "method": "One cell of this glass, which learned potentials quenched from the melt and DFT then relaxed. One cell's values scatter about the glass's. Springs kept the hot anions from pairing. So fast a quench leaves more disorder than a real glass has, and the composition may really crystallise or unmix. VASP then calculated the cells in r²SCAN+rVV10 at one k-point, without spin. A cell counts as relaxed if no force is over 0.15 eV/Å. A learned potential proposes how the ions follow a strain or a field, and directions in which it slides are pinned. That can leave one cell's modulus a fifth too high. The moduli are Voigt's averages, an upper bound. Neighbours are counted within 1.32 times the cation's usual distance to its three nearest anions, and their means are over the cations. The mean bond length averages each kind of bond's median. The formation energy is from the elements' crystals and molecules, whose runs had their own cutoff and k-meshes, with no correction. The electrons' responses are plain r²SCAN's. The spectrum is of independent electrons on a finer mesh, with the empty bands raised by HSE06's shift. Tauc's line is fitted where α is 30,000 to 200,000 per cm, and no gap is given where it ends well below the cells' lowest transitions. The index is at 633 nm, from ε∞ in a finite field, with that spectrum's dispersion.", "check_against_measurements": {"summary": "Against measurements on dense films and bulk glasses of oxides and oxynitrides, this method's mean error, and its root-mean-square error in a change, were: density 1% low and 5% (45 cases); Young's modulus 18% low and 21% (29 cases); index 1% high and 3% (34 cases); dielectric constant κ 3% low and 37% (76 cases); Tauc gap 13% low and 23% (31 cases, and 1 with no value). Over amorphous materials of all sorts, they were 1% high and 2% for 50 bond lengths, and 1% high and 13% for 53 coordination numbers. No formation energy or thermal conductivity was compared.", "properties": {"density": {"bar": "met", "least_change_taken_as_resolved": "12%"}, "Young's modulus": {"bar": "missed, with an error in a change of 21% (23% among films), against a bar of 11% and 64% for predicting no change", "least_change_taken_as_resolved": "26%"}, "refractive index": {"bar": "missed, with an error in a change of 4.1% among films, against a bar of 3.5% and 19% for predicting no change", "least_change_taken_as_resolved": "7%"}, "dielectric constant κ": {"bar": "missed, with an error in a change of 37% (45% among films), against a bar of 15% and 90% for predicting no change", "least_change_taken_as_resolved": "57%"}, "mean bond length": {"bar": "missed, with an error in a change of 2.7% among films, against a bar of 2% and 22% for predicting no change", "least_change_taken_as_resolved": "4%"}, "mean coordination number": {"bar": "missed, with an error in a change of 13% (15% among films), against a bar of 10% and 69% for predicting no change", "least_change_taken_as_resolved": "17%"}}}, "atoms_in_the_cell": {"In": 6, "O": 64, "Sn": 22, "Zn": 11}, "density_g_per_cm3": 6.497, "youngs_modulus_gpa": 134.455, "mean_coordination": 5.436, "mean_bond_length_angstrom": 2.075, "formation_energy_ev_per_atom": -1.727, "bulk_modulus_gpa": 111.017, "shear_modulus_gpa": 51.787, "failures": [], "structure_from_the_learned_potential": {"cubic_cell_side_angstrom": 10.896, "positions_angstrom": {"In": [[3.385, 3.903, 4.041], [9.121, 0.414, 2.024], [9.937, 9.898, 5.734], [9.201, 9.392, 9.424], [3.695, 0.498, 9.036], [2.498, 3.346, 0.803]], "O": [[3.985, 2.65, 8.336], [6.735, 8.001, 3.514], [5.014, 1.199, 10.457], [1.507, 8.072, 1.672], [2.296, 0.137, 4.269], [2.975, 10.204, 1.975], [0.279, 3.551, 0.678], [4.785, 3.494, 1.037], [5.073, 9.909, 8.128], [10.577, 9.322, 0.127], [8.943, 4.935, 0.334], [5.781, 0.564, 2.439], [4.62, 9.878, 4.083], [5.297, 9.293, 0.095], [10.026, 3.138, 6.25], [0.495, 6.377, 10.349], [2.192, 5.433, 5.061], [2.655, 2.208, 2.611], [7.178, 2.652, 5.014], [10.883, 0.89, 4.976], [3.722, 0.657, 6.645], [3.455, 7.611, 9.853], [0.12, 8.877, 4.302], [5.26, 4.287, 6.13], [7.581, 9.85, 1.664], [6.423, 1.693, 7.667], [6.415, 10.247, 5.765], [10.832, 5.997, 2.336], [6.365, 6.316, 0.624], [7.699, 8.904, 7.929], [2.453, 10.051, 10.141], [2.099, 1.781, 10.328], [8.356, 4.988, 3.323], [9.088, 7.842, 2.427], [0.291, 0.453, 1.803], [10.423, 9.015, 7.688], [9.24, 5.885, 8.528], [1.112, 4.411, 8.639], [1.174, 6.792, 7.465], [4.186, 7.344, 1.856], [3.537, 5.915, 7.663], [7.813, 1.551, 0.853], [2.844, 4.918, 2.279], [8.842, 8.095, 5.724], [3.251, 4.993, 10.517], [7.583, 10.886, 9.642], [6.3, 6.825, 8.524], [10.304, 5.98, 5.455], [5.178, 5.224, 3.474], [8.893, 0.608, 6.763], [8.498, 10.889, 4.065], [4.524, 2.189, 4.539], [8.596, 7.628, 10.636], [2.126, 2.962, 5.732], [10.171, 0.538, 9.625], [1.202, 1.174, 7.817], [2.769, 7.675, 4.115], [2.604, 9.076, 6.495], [9.409, 2.324, 3.017], [7.438, 6.069, 5.515], [0.513, 3.731, 3.586], [9.398, 3.077, 9.02], [4.907, 7.641, 5.87], [6.448, 4.338, 9.275]], "Sn": [[8.991, 1.88, 5.021], [4.464, 9.65, 6.131], [10.46, 7.476, 0.943], [8.811, 6.848, 4.13], [1.796, 0.999, 5.979], [6.679, 10.012, 3.689], [6.37, 0.114, 0.466], [7.568, 5.918, 9.913], [9.907, 4.192, 2.174], [0.552, 4.298, 5.494], [7.068, 10.754, 7.648], [2.783, 7.08, 6.168], [3.941, 0.751, 3.146], [6.682, 4.51, 4.599], [3.361, 8.726, 0.61], [10.103, 7.103, 7.17], [10.409, 4.557, 9.863], [4.989, 2.35, 6.539], [1.755, 9.269, 3.367], [4.627, 5.462, 1.255], [0.853, 0.176, 10.762], [2.233, 6.132, 9.198]], "Zn": [[0.752, 1.794, 3.167], [6.877, 7.522, 6.719], [5.283, 8.277, 9.267], [10.206, 1.741, 7.891], [2.089, 2.826, 8.557], [1.766, 6.339, 2.943], [8.58, 1.81, 10.08], [5.37, 3.052, 10.121], [5.294, 5.192, 7.934], [4.854, 7.376, 3.776], [7.303, 7.856, 1.453]]}}, "structure_relaxed_by_dft": {"cubic_cell_side_angstrom": 10.883, "positions_angstrom": {"In": [[3.386, 3.9, 4.031], [9.127, 0.389, 2.023], [9.908, 9.888, 5.732], [9.184, 9.386, 9.416], [3.694, 0.488, 9.032], [2.493, 3.345, 0.808]], "O": [[3.986, 2.662, 8.33], [6.749, 7.984, 3.534], [5.004, 1.193, 10.45], [1.506, 8.069, 1.646], [2.313, 0.119, 4.277], [2.98, 10.207, 1.955], [0.279, 3.536, 0.672], [4.781, 3.489, 1.045], [5.071, 9.899, 8.118], [10.563, 9.31, 0.126], [8.929, 4.918, 0.336], [5.781, 0.567, 2.439], [4.623, 9.85, 4.067], [5.285, 9.288, 0.091], [10.016, 3.138, 6.242], [0.494, 6.364, 10.321], [2.206, 5.429, 5.06], [2.648, 2.203, 2.614], [7.176, 2.65, 5.002], [10.874, 0.881, 4.969], [3.721, 0.66, 6.641], [3.449, 7.598, 9.842], [0.1, 8.875, 4.294], [5.25, 4.285, 6.111], [7.572, 9.827, 1.662], [6.416, 1.703, 7.662], [6.404, 10.261, 5.756], [10.822, 5.981, 2.307], [6.36, 6.305, 0.623], [7.695, 8.898, 7.918], [2.449, 10.025, 10.121], [2.1, 1.771, 10.326], [8.345, 4.978, 3.319], [9.085, 7.835, 2.419], [0.324, 0.393, 1.842], [10.416, 9.009, 7.686], [9.228, 5.871, 8.514], [1.103, 4.403, 8.599], [1.167, 6.787, 7.44], [4.197, 7.344, 1.855], [3.539, 5.929, 7.648], [7.811, 1.542, 0.869], [2.833, 4.923, 2.277], [8.82, 8.091, 5.718], [3.243, 4.982, 10.492], [7.574, 10.882, 9.633], [6.298, 6.813, 8.518], [10.298, 5.986, 5.438], [5.172, 5.225, 3.464], [8.881, 0.614, 6.763], [8.493, 10.872, 4.067], [4.526, 2.179, 4.531], [8.594, 7.609, 10.613], [2.126, 2.946, 5.723], [10.158, 0.553, 9.644], [1.201, 1.16, 7.818], [2.729, 7.695, 4.108], [2.598, 9.078, 6.513], [9.411, 2.309, 3.006], [7.434, 6.049, 5.521], [0.505, 3.743, 3.597], [9.376, 3.082, 9.002], [4.895, 7.639, 5.86], [6.456, 4.321, 9.256]], "Sn": [[8.987, 1.878, 5.016], [4.458, 9.647, 6.122], [10.445, 7.461, 0.928], [8.792, 6.848, 4.124], [1.792, 0.985, 5.978], [6.679, 9.998, 3.686], [6.365, 0.116, 0.469], [7.559, 5.902, 9.9], [9.89, 4.181, 2.17], [0.562, 4.304, 5.508], [7.057, 10.748, 7.641], [2.776, 7.088, 6.154], [3.938, 0.748, 3.14], [6.676, 4.505, 4.585], [3.358, 8.713, 0.609], [10.081, 7.098, 7.162], [10.399, 4.547, 9.847], [4.98, 2.352, 6.532], [1.714, 9.285, 3.326], [4.62, 5.457, 1.257], [0.862, 0.167, 10.762], [2.229, 6.124, 9.175]], "Zn": [[0.748, 1.801, 3.173], [6.86, 7.512, 6.708], [5.277, 8.259, 9.252], [10.191, 1.74, 7.891], [2.089, 2.819, 8.552], [1.743, 6.328, 2.965], [8.566, 1.821, 10.079], [5.347, 3.053, 10.098], [5.29, 5.18, 7.92], [4.839, 7.389, 3.768], [7.291, 7.838, 1.45]]}}, "run_times": ["melt and quench on the learned potential PET-MAD-S 1.6 (with VASP's single points, to correct its pressure), 6 runs (98 to 103 atoms): 2,265 to 4,296 s each on 16 vCPUs (AMD EPYC, Intel Xeon).", "r²SCAN+rVV10 relaxation in VASP, 6 runs (98 to 103 atoms): 663 to 3,481 s each on 16 vCPUs (AMD EPYC, Intel Xeon).", "r²SCAN response to a field in VASP, 4 runs (98 to 103 atoms): 1,252 to 4,614 s each on 16 vCPUs (AMD EPYC, Intel Xeon).", "r²SCAN+rVV10 force constants in VASP, 4 runs (98 to 103 atoms): 1,929 to 10,532 s each on 16 vCPUs (AMD EPYC).", "r²SCAN+rVV10 elastic constants in VASP, 5 runs (98 to 103 atoms): 2,105 to 5,806 s each on 16 vCPUs (AMD EPYC, Intel Xeon).", "HSE06 levels in VASP, 4 runs (98 to 103 atoms): 237 to 812 s each on 16 vCPUs (AMD EPYC, Intel Xeon).", "r²SCAN optical spectrum in VASP, 4 runs (98 to 103 atoms): 1,564 to 3,109 s each on 16 vCPUs (AMD EPYC).", "r²SCAN+rVV10 elastic constants in VASP, with no result: 15,735 s on 16 vCPUs (AMD EPYC)."]}